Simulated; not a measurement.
{"formula": "Ti2ZnSb3", "space_group": "P-4m2", "property": "electric field gradients and quadrupole couplings", "method": {"name": "r²SCAN", "program": "dft", "known_error": "In our tests on 74 crystals, none a known magnet or with a U, 83 quadrupole couplings lay typically 10% from the measured ones, but small ones can be far off, and in four salts with nearly degenerate d orbitals Fe's Mössbauer splittings were mostly 1.6 to 3 times too large."}, "notes": ["The gradients are for atoms at rest. Vzz is the tensor's principal value of largest size. A coupling is the size of eQVzz/h, for the isotope's tabulated quadrupole moment Q (Stone, IAEA, INDC(NDS)-0833, 2021). A site's number counts its element's sites in the structure's order.", "Spin–orbit coupling is left out, which can move the gradients at and beside Sb. In our tests it moved some heavy elements' by next to nothing, and Bi's in Bi₂Se₃ by over half."], "caution": "Some of these results are doubtful; see the notes after them.", "structure": {"cell": {"a": 3.826, "c": 8.281}, "sites": [["Ti", "2g", 0, 0.5, 0.2637], ["Zn", "1a", 0, 0, 0], ["Sb", "1b", 0.5, 0.5, 0], ["Sb", "2g", 0, 0.5, 0.6248]], "relaxed_in": "r²SCAN", "starting_structure": "a calculated one, made by putting other elements into a structure from the Materials Project or the Crystallography Open Database and relaxing it with the learned potential PET-OMat"}, "values": {"sites": {"Ti": {"Vzz_1e21_V_per_m2": 0.39, "asymmetry": 0.61, "isotope": "49Ti", "quadrupole_coupling_size_MHz": 2.34, "highest_NQR_line_MHz": 0.482}, "Zn": {"Vzz_1e21_V_per_m2": null}, "Sb1": {"Vzz_1e21_V_per_m2": -12.1, "asymmetry": 0.01, "Vzz_axis": "along c", "isotope": "121Sb", "quadrupole_coupling_size_MHz": 159, "highest_NQR_line_MHz": 47.6}, "Sb2": {"Vzz_1e21_V_per_m2": 9.17, "asymmetry": 0.41, "Vzz_axis": "along c (towards a neighbouring Ti)", "isotope": "121Sb", "quadrupole_coupling_size_MHz": 120, "highest_NQR_line_MHz": 35.0}}}, "ground_state": {"method": "r²SCAN", "program": "dft", "energy_above_hull_meV_per_atom": 41, "magnetic_order": "antiferromagnetic", "kind_of_order_is_decided_in_this_method": false}, "notes_on_the_results": {"notes": ["In 10²¹ V/m², Vzz comes out as +0.19 (asymmetry 0.14) at Zn. That isn't given as a value, since it changes much with the k-points.", "By Löwdin's projections, Sb1's p orbital along the axis of Vzz holds 1.31 electrons, and the two across it 1.32 each on average; Sb2's p orbital along the axis of Vzz holds 1.18 electrons, and the two across it 1.22 each on average. These counts move charge from anions to cations, so they compare only between sites with like neighbours, and to about 0.03 electron. In our tests an imbalance of under 0.2 electron followed the gradient poorly.", "At Ti, a coarser mesh of k-points may change the gradient by up to a quarter, or by 0.04 × 10²¹ V/m² where it is small.", "The gradients are those of the magnetic state, whose order, uneven filling of the orbitals or slight distortion can give a site a gradient or an asymmetry that the structure's symmetry forbids. Where it makes a site's atoms differ, the largest is given. Vzz runs from +8.65 to +9.17 at Sb2 and from −0.33 to +0.39 at Ti. An NQR line leaves out the hyperfine field of that order, which would split it.", "The remaining notes are on the crystal's structure and ground state.", "The magnetic order is undecided, since the lowest states are too close to rank with confidence. DFT often gives a metal weak moments that the real one lacks, so this one's may not be real."]}, "run_times": {"this_property": ["r²SCAN single point with electric field gradients, 2 runs (12 atoms, spin-polarised): 1.8 min (400 k-points) and 3.2 min (780 k-points) on 16 vCPUs (AMD EPYC).", "r²SCAN single point (12 atoms, 384 k-points, spin-polarised): 2.1 min on 16 vCPUs (AMD EPYC).", "Together these used 1.9 vCPU-hours."]}}